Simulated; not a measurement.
{"property": "adsorption energy", "adsorbate": "HfCp(NMe2)3", "adsorbate_name": "(cyclopentadienyl)tris(dimethylamido)hafnium", "adsorbate_formula": "C11H23HfN3", "surface": "bare bixbyite In₂O₃(111)", "series": ["Adsorption of compounds of Hf on bare bixbyite In₂O₃(111), changing the ligands", "Adsorption of HfCp(NMe2)3 on bare oxides, changing the oxide", "Adsorption of HfCp(NMe2)3 on bixbyite In₂O₃(111), changing how the surface is ended"], "definition": "The energy of the slab with one adsorbate, less those of the relaxed clean slab and the free adsorbate, so that a negative one means binding. It has no zero-point, thermal or spin–orbit term.", "method": "Plane-wave PAW DFT, with a dipole correction and Gaussian smearing of 0.01 eV, extrapolated to none. r²SCAN+rVV10 relaxed the slabs at a cutoff of 570 eV with the Γ point. rev-vdW-DF2, RPBE-D3, HSE06-D3 and ωB97M-V are self-consistent single points on those structures, at 510 eV (570 for ωB97M-V). D3 is the dftd3 library's, with zero damping for RPBE and Becke–Johnson damping for HSE06. The free adsorbate is in a box, at Γ, relaxed from a conformer that the learned potential OrbMol chose. The DFT code's cutoffs are the middle of a smooth edge, and its single points have its search for lower electronic states. The slab's runs have no spin, and that with the adsorbate was tested for a magnetic state.", "slab": "The slab was cut from the bulk crystal, with 3 trilayers, of which the lowest is held. Its back is bare and relaxed. Its cell has 72 O and 48 In, and one adsorbate on one side, which is 0.56 per nm².", "search": "The learned potential PET-MAD with D3 and another learned potential proposed poses from 240 starts and 48 further moves. DFT took a few steps in 17 trials, and went on to relax 4. The search was for the whole molecule, and didn't look for its reactions, whose products may lie much lower. A further search with PET-MAD, from 80 more starts, let the molecule's ligands slip on its metal, and DFT's trials include its best whole poses. Starts were put in contact, so a barrier may lie between the gas and a structure here.", "known_errors": "Against 25 measured energies of small molecules on bare MgO, TiO₂ and ZnO, r²SCAN+rVV10 passed our check. It missed them by 0.12 eV on average (20% of their mean), always binding too strongly, and changes between like cases by 0.08 eV (23%). The other methods' errors in the energies were 9% in rev-vdW-DF2, 17% in RPBE-D3, 24% in HSE06-D3 and 19% in ωB97M-V. None of those adsorbates had Hf, so this case counts as unchecked. In 76 adsorptions of molecules on silicon and, less often, its oxide and nitride, mostly weak ones, the mean differences from our values corrected to CCSD(T) were 8% (0.05 eV) for r²SCAN+rVV10, 10% for rev-vdW-DF2, 12% for ωB97M-V, 15% for RPBE-D3 and 17% for HSE06-D3. In 70 random cases, two searches that were at least as thorough as this one differed by over 0.05 eV in five (by up to 1.2 eV, or about 50%), and in a sixth only one of them found a minimum with the molecule whole. So a lower structure is missed in a few per cent or more. In 25 cases, 1.3 to 2 times the area moved the energy by 0.02 eV on average (1%), and 0.19 at most. In 27 cases on nine crystalline faces, a slab half as thick again moved it by 0.01 eV on average (1%) and 0.08 at most, but on rutile TiO₂(110) the thickness moved it by up to 0.3 eV (12%).", "doubts": ["Some of these results are doubtful; see the notes after them."], "adsorption_energy_eV": {"r²SCAN+rVV10": -2.7, "rev-vdW-DF2": -1.99, "RPBE-D3": -1.81, "HSE06-D3": -2.75, "ωB97M-V": -2.87}, "agreement": "The 5 functionals agree on the sign. They span 1.06 eV, or 39% of r²SCAN+rVV10's value.", "product_from_another_start": {"about": "In r²SCAN+rVV10 this lay below the whole adsorbate only on the first mesh. The barrier to this wasn't calculated and may be high, and other products may lie lower.", "mesh": "This state may have a partly filled band, so it and the clean slab also had single points with a Γ-centred 3×3 mesh. Those raise its energy in r²SCAN+rVV10 by 0.87 eV (31% of the first value), and give the values here. A rise from filling a band belongs to this coverage, and would be smaller for a more dilute adsorbate.", "binding": "It is split into C11H22HfN3 (bonded to the surface's O) and H (bonded to the surface's O). Within the adsorbate 1 C–H bond opened.", "energy_from_the_same_zero_eV": {"r²SCAN+rVV10": -1.9, "rev-vdW-DF2": -2.0, "RPBE-D3": -1.78, "HSE06-D3": null, "ωB97M-V": null}, "why_null": {"HSE06-D3": "It was run only on the first mesh, which is too coarse for this state.", "ωB97M-V": "This state may have a partly filled band, which a hybrid with full exchange at long range doesn't suit."}, "the_same_on_the_first_mesh_which_is_too_coarse_eV": {"r²SCAN+rVV10": -2.77, "rev-vdW-DF2": -2.88, "RPBE-D3": -2.66, "HSE06-D3": -2.68, "ωB97M-V": null}}, "log10_of_the_desorption_rate_per_s": {"about": "Only an estimate, which takes the binding energy for the barrier. Its prefactor of 1e16 per second is assumed, and could be off by two or three powers of ten. Each 0.1 eV of error in the energy is about another, and r²SCAN+rVV10 mostly binds too strongly, so the true rate is probably higher, and may lie outside the range. A reaction may come first.", "150 °C": {"r²SCAN+rVV10": -16, "range_over_the_functionals": [-18, -6]}, "300 °C": {"r²SCAN+rVV10": -8, "range_over_the_functionals": [-9, 0]}}, "in_r²SCAN+rVV10": {"geometry": {"about": "A bond here is a distance within 0.4 Å of the sum of two covalent radii, or 0.3 Å with H.", "binding": "Its Hf is bonded to 1 O of the surface; 2 of its N are each bonded to 1 In of the surface.", "bonds_to_the_surface": {"adsorbate Hf (which had bonds to 5 C and 3 N) to surface O (which had bonds to 3 In)": {"ang": [2.2], "bond_index_ICOBI": [0.53]}, "adsorbate N (which had bonds to 2 C and 1 Hf) to surface In (which had bonds to 5 O)": {"ang": [2.31, 2.32], "bond_index_ICOBI": [0.4, 0.39]}}, "height_of_its_lowest_N_over_the_outermost_O_ang": 1.06, "its_most_changed_bonds_free_and_adsorbed_ang": {"Hf–N": [[2.036, 2.266], [2.047, 2.247], [2.042, 2.039]], "Hf–C": [[2.537, 2.636], [2.512, 2.588], [2.554, 2.624], [2.559, 2.604]], "C–N": [[1.447, 1.47], [1.447, 1.47], [1.445, 1.465], [1.447, 1.467]]}, "largest_move_in_the_slab_but_for_H_ang": {"O": 0.26}, "shortest_distance_to_its_periodic_images_ang": 6.97}, "parts_of_the_energy_eV": {"straining_the_slab": 0.55, "straining_the_adsorbate": 1.94, "joining_the_two_in_those_shapes": -5.19}, "rVV10's_term_within_the_whole_eV": -1.12, "bader_charges_e": {"net_on_the_adsorbate's_atoms": 0.17, "at_its_closest_bonds_before_and_after": {"adsorbate Hf (which had bonds to 5 C and 3 N)": [2.35, 2.41], "surface O (which had bonds to 3 In)": [-1.23, -1.31], "adsorbate N (which had bonds to 2 C and 1 Hf)": [-1.26, -1.22], "surface In (which had bonds to 5 O)": [1.89, 1.91]}}, "dipole_of_the_free_adsorbate_debye": 0.21, "shift_of_the_vacuum_level_on_adsorption_eV": -0.71, "structure": {"about": "In Å, from the slab's nearest atom, with z along the outward normal.", "cell_ang": [[14.324, 0.0, 0.0], [-7.162, 12.405, 0.0], [0.0, 0.0, 32.0]], "adsorbate": ["Hf 0.34 -0.36 2.14", "C 0.76 0.29 4.65", "C -0.35 -0.59 4.64", "C 0.10 -1.85 4.22", "C 1.50 -1.77 3.98", "C 1.89 -0.45 4.27", "H 0.74 1.33 4.93", "H -1.36 -0.34 4.90", "H -0.50 -2.74 4.16", "H 2.16 -2.57 3.69", "H 2.90 -0.07 4.23", "C -2.58 0.85 2.94", "N -1.27 0.88 2.35", "C -0.65 2.18 2.51", "H -2.57 1.18 3.99", "H -3.27 1.51 2.40", "H -3.01 -0.15 2.90", "H 0.37 2.19 2.09", "H -1.20 2.94 1.93", "H -0.59 2.50 3.56", "C 0.59 -3.63 1.67", "N -0.12 -2.40 1.31", "C -1.56 -2.60 1.55", "H 1.65 -3.54 1.42", "H 0.51 -3.87 2.73", "H 0.18 -4.48 1.12", "H -1.77 -2.96 2.56", "H -2.12 -1.68 1.38", "H -1.97 -3.37 0.86", "C 3.35 -0.67 1.56", "N 2.37 0.42 1.51", "C 3.01 1.62 2.07", "H 4.16 -0.52 0.82", "H 3.84 -0.75 2.54", "H 2.88 -1.63 1.34", "H 3.27 1.49 3.12", "H 2.36 2.49 1.97", "H 3.95 1.84 1.54"], "nearest_atoms_of_the_slab": ["O 0.00 0.00 0.00", "O -1.63 2.63 -0.23", "In 0.08 -2.03 -0.96", "In 1.86 0.85 -0.71", "O -3.62 -0.29 0.26", "O 1.67 3.00 -0.26", "O -0.10 -4.13 -1.30", "O -0.08 -6.65 -0.24", "O 2.17 -1.39 -1.15", "O 5.61 3.06 -0.09", "In 5.77 0.99 -0.73", "O -3.27 -4.12 -1.39", "O 5.34 -0.94 -1.61", "In -3.85 -2.14 -0.76", "In 3.93 -2.53 -1.11", "In 1.52 -5.60 -1.13", "In -1.75 -5.58 -0.92", "In 3.67 3.68 -0.64", "O 3.79 1.51 -1.37", "O -1.94 -1.50 -1.55", "In -0.12 4.03 -0.67", "O 7.24 -0.16 0.25", "O -5.22 2.79 0.26", "In -1.97 0.62 -0.81", "O 3.38 -4.66 -1.11", "O 5.65 -3.37 -0.25", "In -3.51 3.51 -0.77", "In -5.31 0.78 -0.55"]}}, "orbital_levels_from_the_vacuum_eV": {"about": "A thin slab's edges differ from a thick crystal's, and may be those of either face. An empty level within 1.2 eV of the vacuum is left out.", "r²SCAN+rVV10": {"clean_slab_over_the_whole_zone": {"highest_filled": -6.5, "lowest_empty": -5.09}, "free_adsorbate": {"highest_filled": -4.55}, "with_the_adsorbate_on_the_mesh": {"highest_filled": -4.89, "lowest_empty": -4.32, "shares_of_those_on_the_adsorbate": [0.93, 0.03]}}, "HSE06": {"clean_slab_over_the_whole_zone": {"highest_filled": -7.18, "lowest_empty": -4.79}, "free_adsorbate": {"highest_filled": -5.15}, "with_the_adsorbate_on_the_mesh": {"highest_filled": -5.39, "lowest_empty": -4.06, "shares_of_those_on_the_adsorbate": [0.94, 0.03]}}}, "notes_on_the_results": {"doubts": ["In the product from another start the highest filled level lies on the slab, and in HSE06 is 1.9 eV above that of the clean one, when both are counted from the vacuum on the slab's far side. That is close to the clean one's gap on the relaxations' mesh (2.4 eV), given that a transfer of charge also shifts the bands. So electrons have probably gone into the slab's conduction band. That energy may then depend more than usual on the coverage and the functional, and a self-trapped state, which could be lower, wasn't searched for."]}, "runs_below": "They are those on the slab with its adsorbate, and any that ran out of memory. The references' had like inputs, and are left out with their warnings. The first steps were stopped after six on purpose, which the DFT code can call a failure.", "run_times": ["run in the DFT code that needed more memory, 3 runs: 83 to 441 s each on 8 vCPUs (AMD EPYC).", "relaxations with a learned potential, and not DFT (158 atoms): 64 s on one shared H100.", "search for poses with the learned potential PET-MAD-S 1.6.0 and D3, 2 runs (158 atoms): 1,995 to 2,109 s each on 16 vCPUs (AMD EPYC, Intel Xeon).", "r²SCAN+rVV10 first steps from several poses in the DFT code, 5 runs (158 atoms): 711 to 2,676 s each on 8 vCPUs (AMD EPYC, Intel Xeon).", "r²SCAN+rVV10 relaxation, 4 runs (158 atoms): 560 to 576 s each on 8 vCPUs (AMD EPYC, Intel Xeon).", "r²SCAN+rVV10 single point, 4 runs (158 atoms): 150 to 1,446 s each on 16 vCPUs (AMD EPYC, Intel Xeon).", "rev-vdW-DF2 and RPBE single points, 2 runs (158 atoms): 75 to 87 s each on 8 vCPUs (AMD EPYC).", "HSE06 single point, 2 runs (158 atoms): 835 to 1,593 s each on 8 vCPUs (AMD EPYC, Intel Xeon).", "ωB97M-V single point, 2 runs (158 atoms): 1,642 to 3,250 s each on 16 vCPUs (AMD EPYC).", "rev-vdW-DF2 single point (158 atoms): 486 s on 16 vCPUs (Intel Xeon).", "RPBE single point (158 atoms): 134 s on 16 vCPUs (AMD EPYC)."]}